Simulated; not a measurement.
{"formula": "LaInS3", "space_group": "Pnma", "property": "point defect", "of": {"defect": "Mg on In's site"}, "method": {"name": "r²SCAN supercell at one k-point, searched from several starting structures in PBEsol, corrected for its size, and set against HSE06's band edges", "program": "VASP 6.6.1, with our DFT code for the band edges and the permittivity, and pydefect 0.10.1 for the correction", "known_error": "Twenty-four acceptors' levels were 0.26 eV from measured ones on average, and mostly too deep; formation energies were 0.5 eV off for Schottky and Frenkel pairs, nearly all in halides, and a like calculation of neutral oxygen vacancies was 0.8 eV off."}, "notes": ["Charges from +3 to −1 were calculated, in a supercell of 80 atoms whose images lie 11.4 Å apart. There, at one mean-value k-point, away from Γ, VASP relaxed 14 defect structures with PBEsol, and then, with r²SCAN, the best at each charge that the defect held. A relaxation stops, often at its first step in the second functional, once it is predicted to gain under 4 meV more in the first or 8 meV in the second, and that gain is counted. One that runs out of steps may have up to 50 meV left. The size correction (after Kumagai and Oba) uses a static permittivity of 24 to 25 by axis.", "This Mg has no valence electron left to give once the defect's charge is −1, so at +1 the further holes are on the host's atoms. Only the nearest neighbours are listed, so longer bonds may be left out.", "The remaining notes are on the crystal's structure and ground state.", "The gap in r²SCAN is typically 20 to 30% too narrow, by our tests."], "caution": "Some of these results are doubtful; see the notes after them.", "values": {"host_band_gap_eV": 1.79, "stable_charges": [-1], "further_charges_may_be_stable": true, "transition_levels": [], "formation_energy_with_fermi_level_at_valence_band_top_eV": {"-1": 1.22}, "formation_energy_with_fermi_level_in_mid_gap_eV": 0.32, "growth_for_these_energies": {"favours_the_defect": "most", "chemical_potentials_from_elements_at_0_K_eV": {"Mg": -3.22, "In": -1.58}, "in_equilibrium_with": ["the phases into which the crystal would decompose, in its place", "solid La₃In₅S₁₂ from Alexandria", "solid La₃InS₆ from the Materials Project", "solid LaS₂ from the Materials Project", "solid MgIn₂S₄ from the Materials Project"]}}, "structure": {"cell": {"a": 8.061, "b": 4.034, "c": 13.656}, "sites": [["La", "4c", 0.0942, 0.25, 0.1692], ["In", "4c", 0.3387, 0.25, 0.9414], ["S", "4c", 0.1824, 0.25, 0.783], ["S", "4c", 0.3491, 0.25, 0.5118], ["S", "4c", 0.4756, 0.25, 0.1151]], "relaxed_in": "r²SCAN", "starting_structure": "a calculated one from the Open Quantum Materials Database"}, "ground_state": {"method": "r²SCAN", "program": "our DFT code", "energy_above_hull_meV_per_atom": 20, "magnetic_order": "none"}, "notes_on_the_results": {"notes": ["Aligned by the mean electrostatic potential, HSE06's valence-band top lies 0.33 eV below r²SCAN's, and its conduction-band bottom 0.12 eV above r²SCAN's, whose gap is 1.34 eV with the supercell's settings. Unless it is said below, a deep level stays put while those edges move, so its depth changes by that edge's shift.", "At a charge of −1, it has 6 S at 2.47 to 2.69 Å, where In had 6 S at 2.50 to 2.70 Å. At a charge of +1, it has 6 S at 2.48 to 3.00 Å, where In had 6 S at 2.50 to 2.70 Å, and one S atom has moved 0.8 Å towards the defect's site, and two S have formed a bond of 2.10 Å.", "These energies put the crystal 20 meV per atom above its competing phases of other formulas, which is within the functional's error, so it is taken as level with them, which narrows the chemical potentials' range or fixes them.", "Much of the conduction-band bottom lies on La, whose 4f levels r²SCAN misplaces, so the defect's levels are less sure than usual. Not every starting structure settled in the search for a distortion that traps a hole at a charge of −1, so a lower state at a charge of 0 may have been missed.", "These further numbers aren't settled. A state at a charge of 0 isn't counted, since a carrier might trap itself more deeply. If it is counted, then by r²SCAN's own states, at +3, +2, +1, 0 and −1, the metastable (0/−1) lies 0.06 eV above the valence-band top. A carrier in a wide orbital is counted from its band edge there, and moves with it from r²SCAN to HSE06. The energy of a hole in a wide orbital depends on the cell. At its one k-point, the perfect crystal's highest filled level lies 0.09 eV below the valence-band top. At a charge of 0 the search for a trapped hole found one that is bound by 0.37 eV, but only 19% of it lies on its leading atom. The distortion that traps the hole costs 0.25 eV, so that its light would peak at 1.18 eV.", "At a charge of +1, but for the move of the valence-band top to HSE06's, holes are bound hardly more deeply than in the perfect crystal, if at all, and may lie on the host. So that charge isn't counted. Whether a charge more positive than −1 is stable isn't known, since that turns on an energy that this method can't give.", "These numbers aren't settled, and are only for information. With the Fermi level at the valence-band top, the formation energy came out at 1.18 eV at a charge of +3, 0.86 eV at +2 and 0.73 eV at +1. Counted from the valence-band top, the runs put the level (+1/−1) at 0.24 eV.", "With the Fermi level less than 0.57 eV below the conduction-band bottom its energy is below zero, so it would form until it had pushed the Fermi level back."]}, "run_times": {"this_property": ["Our DFT code, r²SCAN single point (20 atoms, 24 k-points): 8 s on 4 vCPUs (AMD EPYC 9R45).", "Our DFT code, HSE06 single point with band energies (20 atoms, 32 k-points, bands at 2 k-points): 3.7 min on 32 vCPUs (Intel Xeon).", "Our DFT code, r²SCAN single point with band energies (20 atoms, 48 k-points, bands at 4 k-points): 32 s on 4 vCPUs (Intel Xeon Platinum 8488C).", "Our DFT code, r²SCAN DFPT Γ-point phonons, permittivity and Born charges with their ground state (20 atoms, 36 k-points, further k-points of its own for the field's response): 98 s on 16 vCPUs (AMD EPYC).", "pydefect, finite-size charge corrections, 25 runs: 2 to 4 s each on 4 vCPUs, summing to 65 s.", "Its runs, timed or not, include those on the perfect crystal, and any on an element, but not those behind its hull of competing phases."]}}